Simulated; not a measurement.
{"formula": "TiRh4Al5", "space_group": "P4/mmm", "property": "plasma frequency and Fermi velocity", "method": {"name": "r²SCAN", "program": "The DFT code and BoltzTraP2 26.3.1", "known_error": "In our tests on 28 metals, its plasma frequencies missed the measured ones by 13% in the median and were mostly too high, most of all in the magnets Fe and FeSn, at 1.7 and 2.6 times the measured."}, "notes": ["BoltzTraP2 interpolated the bands from 513 irreducible k-points. The sums over the Fermi surface are at 300 K, without spin–orbit coupling. The plasma frequency is Drude's, unscreened. All electrons are taken to have one mean free path λ, which isn't calculated. Correlations that make electrons heavier are left out.", "These are the figures of the magnetic order that is given, and can change much with that order."], "caution": "The crystal's structure or ground state is in some doubt; see the notes after the results.", "values": {"plasma_frequency_eV": 2.98, "rms_fermi_velocity_1e5_m_per_s": 4.36, "resistivity_times_mean_free_path_1e-16_ohm_m2": 26.4, "lowest_plasma_frequency_eV": 2.76, "highest_plasma_frequency_eV": 3.09, "resistivity_times_mean_free_path_along_best_axis_1e-16_ohm_m2": 24.3, "resistivity_times_mean_free_path_along_worst_axis_1e-16_ohm_m2": 32.1}, "structure": {"cell": {"a": 2.957, "c": 15.796}, "sites": [["Ti", "1a", 0, 0, 0], ["Rh", "2g", 0, 0, 0.2151], ["Rh", "2g", 0, 0, 0.4052], ["Al", "1d", 0.5, 0.5, 0.5], ["Al", "2h", 0.5, 0.5, 0.1197], ["Al", "2h", 0.5, 0.5, 0.309]], "relaxed_in": "r²SCAN", "starting_structure": "a calculated one from the Alexandria database"}, "ground_state": {"method": "r²SCAN", "program": "dft", "energy_above_hull_meV_per_atom": 26, "magnetic_order": "antiferromagnetic"}, "notes_on_the_results": {"notes": ["The plasma frequency is 3.09 eV in the ab plane and 2.76 along c, with a root mean square of 2.98. On their own k-mesh, these sums have 0.25 states per eV and atom at the Fermi level.", "The resistivity times λ is 24.3 × 10⁻¹⁶ Ω m² in the ab plane and 32.1 along c, with a harmonic mean of 26.4.", "The remaining notes are on the crystal's structure and ground state.", "Only some starts reach its moments, and DFT often gives such a metal moments that the real one lacks, so this one's may not be real."]}, "run_times": {"this_property": ["r²SCAN single point with band energies, 8 runs (20 atoms, 324 k-points, spin-polarised): from 21 s (bands at 35 k-points) to 88 s (bands at 320 k-points) on 16 vCPUs (AMD EPYC), summing to 6.9 min.", "BoltzTraP2, band interpolation and Boltzmann transport, 4 runs (20 atoms, 24 bands): from 6 s (35 irreducible k-points) to 15 s (513 irreducible k-points) on 4 vCPUs (AMD EPYC), summing to 38 s.", "Together these used 1.9 vCPU-hours."]}}